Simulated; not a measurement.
{"material": "amorphous As₄₁Se₅₉", "family": "infrared chalcogenide glasses", "design": {"base": "Se", "second": "As", "second_percent": 41, "third": null, "third_percent": 0, "fourth": null, "fourth_percent": 0}, "nominal_atomic_percent": {"As": 41.0, "Se": 59.0}, "method": "One cell of this glass, which learned potentials quenched from the melt and DFT then relaxed. One cell's values scatter about the glass's. The melts were cooled under a load, which was chosen to bring six trial glasses near their measured densities. So fast a quench leaves more disorder than a real glass has, and the composition may really crystallise or unmix. VASP then calculated the cells in r²SCAN+rVV10 at one k-point, without spin. A cell counts as relaxed if no force is over 0.15 eV/Å. A learned potential proposes how the ions follow a strain or a field, and directions in which it slides are pinned. That can leave one cell's modulus a fifth too high. The moduli are Voigt's averages, an upper bound. Neighbours are counted within 0.4 Å of the sum of their covalent radii but not across four-membered rings, and their means are over the atoms. The mean bond length averages each kind of bond's median. The formation energy is from the elements' crystals and molecules, whose runs had their own cutoff and k-meshes, with no correction. The electrons' responses are plain r²SCAN's. The spectrum is of independent electrons on a finer mesh, with the empty bands raised by HSE06's shift. Tauc's line is fitted where α is 100,000 to 400,000 per cm. The index is at 1550 nm, from that spectrum alone. The index leaves out the defects' absorption, below the Tauc gap or under 0.25 eV in r²SCAN. A nearly gapless cell's index can be a fifth from the others'.", "check_against_measurements": {"summary": "Against measurements on chalcogenide films and glasses, this method's mean error, and its root-mean-square error in a change, were: density 3% low and 4% (32 cases, and 1 with no value); Young's modulus 14% low and 20% (32 cases); index 7% high and 11% (18 cases); dielectric constant κ 4% high and 24% (8 cases, and 2 with no value); Tauc gap 22% low and 29% (27 cases). Over amorphous materials of all sorts, they were 1% high and 2% for 50 bond lengths, and 1% high and 13% for 53 coordination numbers. Between like materials the Tauc gap did no better than predicting no change. There were too few cases to judge dielectric constant κ. No formation energy or thermal conductivity was compared.", "properties": {"density": {"bar": "met", "least_change_taken_as_resolved": "10%"}, "Young's modulus": {"bar": "missed, with an error in a change of 20%, against a bar of 13% and 44% for predicting no change", "least_change_taken_as_resolved": "22%"}, "refractive index": {"bar": "missed, with an error in a change of 11%, against a bar of 3.5% and 22% for predicting no change", "least_change_taken_as_resolved": "13%"}, "mean bond length": {"bar": "missed, with an error in a change of 2.7% among films, against a bar of 2% and 22% for predicting no change", "least_change_taken_as_resolved": "4%"}, "mean coordination number": {"bar": "missed, with an error in a change of 13% (15% among films), against a bar of 10% and 69% for predicting no change", "least_change_taken_as_resolved": "17%"}}, "failed": {"Tauc gap, between like materials": "an error in a change of 29%, against a bar of 9% and 24% for predicting no change"}}, "atoms_in_the_cell": {"As": 40, "Se": 58}, "density_g_per_cm3": 4.452, "mean_coordination": 2.429, "mean_bond_length_angstrom": 2.429, "formation_energy_ev_per_atom": -0.045, "static_dielectric_constant": 11.589, "refractive_index": 2.863, "tauc_gap_ev": 1.584, "electronic_dielectric_constant": 7.857, "hse06_gap_between_levels_at_gamma_ev": 1.717, "failures": ["It gave no elastic constants. They came out unstable, which this method's noise can cause."], "structure_from_the_learned_potential": {"cubic_cell_side_angstrom": 14.106, "positions_angstrom": {"As": [[4.225, 13.948, 0.013], [0.693, 8.145, 13.343], [11.559, 6.649, 5.139], [4.718, 4.192, 5.918], [0.385, 0.984, 8.142], [5.588, 7.606, 10.452], [1.921, 1.179, 6.225], [9.132, 4.566, 0.017], [7.821, 13.791, 13.31], [10.967, 1.609, 7.259], [10.978, 8.803, 13.652], [0.471, 8.385, 6.657], [0.086, 13.161, 11.013], [12.884, 0.516, 3.256], [11.7, 2.295, 0.206], [7.808, 4.382, 8.185], [13.171, 10.083, 11.604], [12.877, 3.75, 9.447], [6.057, 13.26, 3.594], [9.566, 7.789, 1.312], [7.624, 11.124, 8.676], [11.026, 3.757, 3.395], [0.827, 3.538, 3.463], [4.792, 10.696, 11.109], [13.687, 11.426, 5.359], [9.72, 11.6, 1.271], [8.673, 1.383, 10.266], [11.958, 7.055, 10.567], [8.183, 12.474, 6.543], [4.181, 1.793, 11.336], [9.745, 8.283, 7.909], [0.684, 2.682, 12.234], [3.44, 7.916, 4.804], [6.12, 2.512, 2.958], [3.135, 10.414, 0.385], [4.539, 7.44, 1.283], [2.193, 10.179, 7.343], [10.206, 10.048, 4.773], [6.273, 4.17, 11.39], [2.312, 6.531, 2.134]], "Se": [[13.811, 8.459, 9.94], [6.06, 13.489, 5.999], [11.509, 1.458, 12.049], [1.022, 3.369, 5.892], [3.443, 8.74, 10.614], [11.806, 10.435, 1.103], [13.737, 3.563, 0.117], [12.209, 5.88, 2.952], [12.813, 0.17, 6.602], [1.201, 11.174, 11.812], [6.675, 9.338, 11.764], [3.905, 1.702, 7.57], [2.944, 2.741, 9.464], [1.953, 11.761, 5.554], [5.503, 6.574, 4.982], [6.177, 6.447, 2.679], [4.353, 0.897, 3.41], [12.179, 0.068, 0.933], [7.438, 8.879, 7.812], [8.104, 5.376, 10.385], [1.068, 1.235, 2.843], [7.726, 0.733, 2.755], [3.284, 13.703, 11.86], [2.674, 12.599, 1.263], [10.465, 4.501, 5.588], [8.818, 4.237, 2.401], [7.928, 10.867, 4.771], [9.772, 1.3, 5.301], [1.855, 6.125, 13.887], [13.531, 12.297, 3.123], [6.038, 12.338, 14.096], [1.07, 9.473, 1.218], [3.035, 4.253, 2.677], [4.273, 9.304, 6.571], [5.276, 11.525, 8.832], [8.172, 9.727, 1.514], [12.188, 11.899, 10.392], [10.12, 8.616, 10.286], [5.533, 5.219, 7.948], [0.507, 4.685, 10.846], [12.695, 7.149, 13.97], [10.8, 10.321, 7.129], [11.903, 5.737, 8.51], [1.33, 13.055, 8.962], [8.026, 6.706, 13.888], [1.917, 6.573, 6.093], [4.909, 6.002, 12.113], [2.952, 3.077, 12.978], [9.457, 12.057, 13.017], [7.119, 13.779, 11.003], [4.553, 9.67, 2.195], [7.085, 2.118, 8.607], [11.02, 3.506, 10.984], [6.744, 3.153, 5.244], [13.878, 9.151, 4.472], [9.442, 7.763, 4.729], [7.225, 3.232, 13.441], [10.094, 14.078, 8.914]]}}, "structure_relaxed_by_dft": {"cubic_cell_side_angstrom": 14.138, "positions_angstrom": {"As": [[4.419, 13.992, 13.914], [0.787, 8.203, 13.343], [11.654, 6.433, 4.476], [4.608, 4.319, 5.955], [0.15, 0.91, 8.16], [5.645, 7.539, 10.684], [1.645, 1.289, 6.242], [9.15, 4.475, 0.362], [7.952, 13.816, 13.304], [10.913, 1.717, 7.267], [11.177, 8.868, 13.643], [0.524, 8.403, 6.632], [0.335, 13.289, 11.043], [13.016, 0.487, 3.008], [11.776, 2.208, 0.093], [7.686, 4.498, 8.17], [13.327, 10.213, 11.66], [13.134, 3.946, 9.471], [5.782, 13.106, 3.904], [9.753, 7.885, 1.314], [7.669, 10.9, 8.822], [10.585, 3.16, 3.632], [0.712, 3.802, 3.509], [4.744, 10.633, 11.28], [13.99, 11.573, 5.244], [9.8, 11.677, 1.252], [8.657, 1.549, 10.246], [12.08, 7.214, 10.554], [8.158, 12.239, 6.648], [4.122, 1.9, 11.229], [9.821, 8.226, 7.901], [0.663, 2.863, 12.195], [3.543, 8.024, 4.878], [5.806, 2.299, 3.125], [3.303, 10.537, 0.393], [4.531, 7.635, 1.328], [2.303, 10.206, 7.419], [10.1, 9.974, 4.703], [6.409, 4.12, 11.488], [2.297, 6.698, 2.197]], "Se": [[13.805, 8.726, 9.805], [6.027, 13.358, 6.266], [11.545, 1.482, 11.922], [0.717, 3.475, 5.947], [3.473, 8.628, 10.719], [11.885, 10.511, 1.115], [13.658, 3.704, 14.132], [11.657, 5.352, 2.371], [12.619, 0.131, 6.584], [1.376, 11.253, 11.803], [6.618, 9.342, 12.035], [3.72, 1.787, 7.488], [2.764, 2.792, 9.423], [2.234, 11.745, 5.575], [5.557, 6.616, 4.922], [6.227, 6.53, 2.579], [4.094, 0.718, 3.857], [12.569, 14.137, 0.657], [7.482, 8.682, 7.86], [8.143, 5.392, 10.378], [1.046, 1.554, 2.757], [7.399, 0.532, 2.887], [3.457, 13.727, 11.668], [2.828, 12.782, 1.104], [10.647, 4.518, 5.589], [8.44, 3.865, 2.626], [7.773, 10.677, 4.866], [9.556, 1.33, 5.343], [1.891, 6.151, 13.995], [13.986, 12.404, 2.98], [6.14, 12.302, 13.905], [1.239, 9.533, 1.177], [2.98, 4.416, 2.795], [4.364, 9.202, 6.789], [5.364, 11.452, 9.012], [8.28, 9.806, 1.487], [12.328, 12.154, 10.698], [10.144, 8.633, 10.256], [5.385, 5.297, 8.018], [0.611, 4.976, 10.949], [12.887, 7.291, 0.103], [10.756, 10.309, 7.041], [12.052, 5.871, 8.527], [1.28, 13.054, 8.832], [8.132, 6.648, 14.13], [1.938, 6.591, 6.012], [5.045, 5.901, 12.338], [2.908, 3.017, 13.025], [9.578, 12.083, 13.019], [7.249, 13.88, 11.003], [4.633, 9.846, 2.304], [7.03, 2.197, 8.585], [11.169, 3.557, 10.869], [6.573, 3.126, 5.346], [13.984, 9.268, 4.482], [9.501, 7.633, 4.707], [7.34, 3.153, 13.505], [10.033, 0.094, 8.877]]}}, "run_times": ["melt and quench on a learned NEP in LAMMPS, and an anneal on PET-MAD-S 1.6, 6 runs (98 to 102 atoms): 763 to 797 s each on 4 vCPUs (Intel Xeon).", "r²SCAN+rVV10 relaxation in VASP, 6 runs (98 to 102 atoms): 481 to 1,914 s each on 16 vCPUs (AMD EPYC, Intel Xeon).", "r²SCAN response to a field in VASP, 4 runs (98 to 102 atoms): 1,562 to 3,164 s each on 16 vCPUs (AMD EPYC, Intel Xeon).", "r²SCAN+rVV10 force constants in VASP, 4 runs (98 to 102 atoms): 420 to 850 s each on 16 vCPUs (AMD EPYC, Intel Xeon).", "r²SCAN+rVV10 elastic constants in VASP, with no result: 609 s on 16 vCPUs (Intel Xeon).", "HSE06 levels in VASP, 4 runs (98 to 102 atoms): 153 to 207 s each on 16 vCPUs (AMD EPYC, Intel Xeon).", "r²SCAN optical spectrum in VASP, 4 runs (98 to 102 atoms): 365 to 640 s each on 16 vCPUs (AMD EPYC, Intel Xeon).", "r²SCAN+rVV10 elastic constants in VASP, 5 runs (98 to 102 atoms): 801 to 1,197 s each on 16 vCPUs (AMD EPYC, Intel Xeon)."]}